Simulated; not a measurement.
{"formula": "La3Au4Sn2", "space_group": "C2/m", "property": "plasma frequency and Fermi velocity", "method": {"name": "r²SCAN", "program": "The DFT code and BoltzTraP2 26.3.1", "known_error": "In our tests on 28 metals, its plasma frequencies missed the measured ones by 13% in the median and were mostly too high, most of all in the magnets Fe and FeSn, at 1.7 and 2.6 times the measured."}, "notes": ["BoltzTraP2 interpolated the bands from 746 irreducible k-points. The sums over the Fermi surface are at 300 K, without spin–orbit coupling. The plasma frequency is Drude's, unscreened. All electrons are taken to have one mean free path λ, which isn't calculated. Correlations that make electrons heavier are left out."], "structure": {"cell": {"a": 11.441, "b": 4.728, "c": 9.212, "beta": 112.9}, "sites": [["La", "2a", 0, 0, 0], ["La", "4i", 0.3517, 0, 0.3172], ["Au", "4i", 0.0821, 0, 0.4169], ["Au", "4i", 0.2828, 0, 0.9469], ["Sn", "4i", 0.365, 0, 0.7025]], "relaxed_in": "r²SCAN", "starting_structure": "a calculated one from the Alexandria database"}, "values": {"plasma_frequency_eV": 2.76, "rms_fermi_velocity_1e5_m_per_s": 5.27, "resistivity_times_mean_free_path_1e-16_ohm_m2": 35.5, "lowest_plasma_frequency_eV": 2.19, "highest_plasma_frequency_eV": 3.22, "resistivity_times_mean_free_path_along_best_axis_1e-16_ohm_m2": 25.8, "resistivity_times_mean_free_path_along_worst_axis_1e-16_ohm_m2": 54.4}, "ground_state": {"method": "r²SCAN", "program": "dft", "energy_above_hull_meV_per_atom": 15, "magnetic_order": "none"}, "notes_on_the_results": {"notes": ["The plasma frequency is 3.22 eV along b, 2.78 at 6° from c and 2.19 at 6° from the normal to the bc plane, with a root mean square of 2.76. On their own k-mesh, these sums have 0.27 states per eV and atom at the Fermi level.", "The resistivity times λ is 25.8 × 10⁻¹⁶ Ω m² along b, 36.5 at 10° from the normal to the ab plane and 54.4 at 10° from a, with a harmonic mean of 35.5."]}, "run_times": {"this_property": ["r²SCAN single point with band energies, 5 runs (9 atoms, 240 k-points): from 13 s (bands at 104 k-points) to 31 s (bands at 746 k-points) on 16 vCPUs (AMD EPYC), summing to 2.0 min.", "BoltzTraP2, band interpolation and Boltzmann transport, 3 runs (9 atoms, 6 bands): from 5 s (104 irreducible k-points) to 8 s (270 irreducible k-points) on 4 vCPUs (Intel Xeon), summing to 19 s.", "Together these used 34 vCPU-minutes."]}}